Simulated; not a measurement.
{"formula": "IrSnBi", "space_group": "F-43m", "property": "relaxed structure and formation energy", "method": {"name": "r²SCAN", "program": "dft", "known_error": "On compounds other than oxides and halides in our tests, it missed measured formation enthalpies by 0.06 eV per atom and volumes by 1.6% on average. Its competing phases and elements may have used any of our builds. Put on one zero, their energies agreed within 0.13 meV per atom in nine of ten, but about one magnetic run in fifty ended in another state."}, "notes": ["A learned potential took the relaxation's first steps, and DFT finished it. No distortion of lower symmetry was looked for, except any that an order of spins or orbitals brings, so the crystal may be unstable against one.", "The values with spin–orbit coupling rest on a further run, with no atom moved. All the others leave it out. In our tests on four compounds of Pb, formation energies lay 0.12 eV per atom below measured enthalpies on average without the coupling, and 0.03 below with it.", "The hull is built from a list of measured and predicted phases of these elements, in the same method. Most of those were relaxed by a learned potential and then loosely by DFT, which in a few left the potential's cell as it was.", "In our tests the cohesive energies of 22 transition metals missed by 0.4 eV per atom on average, and a compound carries its elements' errors in proportion.", "Without spin–orbit coupling, which lowers free atoms of Tl, Pb, Bi and Po, the cohesive energy is too high.", "The states at the Fermi level are averaged over about 0.1 eV.", "The formation energy is relative to fcc Ir, grey Sn and rhombohedral Bi.", "Our list of phases has no other structure of this formula, so none was compared.", "r²SCAN puts grey tin, the reference for Sn, about 0.1 eV per atom too far below white tin, the metal (against the real difference in Mehl et al., arXiv:2010.07168). So a metal's formation energy can be about 0.1 eV too high for each Sn atom, as our fit to measured intermetallics also finds, with a wide scatter. That changes its energy above the hull only where elemental Sn is a competing phase."], "structure": {"cell": {"a": 6.539}, "sites": [["Ir", "4a", 0, 0, 0], ["Sn", "4c", 0.25, 0.25, 0.25], ["Bi", "4d", 0.75, 0.75, 0.75]], "relaxed_in": "r²SCAN", "before_relaxation": {"source": "a calculated one from the Alexandria database", "space_group": "F-43m", "cell": {"a": 6.604}, "sites": [["Ir", "4a", 0, 0, 0], ["Sn", "4c", 0.25, 0.25, 0.25], ["Bi", "4d", 0.75, 0.75, 0.75]]}}, "values": {"formation_energy_eV_per_atom": -0.053, "energy_above_hull_meV_per_atom": 131, "cohesive_energy_eV_per_atom": 4.28, "band_gap_eV": 0.0, "states_at_fermi_level_per_eV_per_atom": 0.58, "unenhanced_sommerfeld_coefficient_mJ_per_K2_per_mol_of_atoms": 1.37, "density_g_per_cm3": 12.35, "volume_Å3_per_atom": 23.3, "magnetic_order": "none", "formation_energy_with_spin_orbit_eV_per_atom": -0.002, "band_gap_with_spin_orbit_eV": 0.0, "states_at_fermi_level_with_spin_orbit_per_eV_per_atom": 0.44, "dimensions_of_bonding": 3, "is_polar": false, "nearest_neighbours_Å": {"Ir–Bi": 2.83, "Ir–Sn": 2.83}, "neighbours": {"Ir": "4 Sn at 2.83 Å and 4 Bi at 2.83 Å", "Sn": "4 Ir at 2.83 Å and 6 Bi at 3.27 Å", "Bi": "4 Ir at 2.83 Å and 6 Sn at 3.27 Å"}, "lowest_mixture_of_other_formulas": [{"formula": "IrBi3", "space_group": "Im-3", "share_of_atoms": 0.444, "formation_energy_eV_per_atom": -0.063, "structure_is_by_analogy": true}, {"formula": "IrSn2", "space_group": "Fm-3m", "share_of_atoms": 0.333, "formation_energy_eV_per_atom": -0.298, "structure_is_from": "the Materials Project"}, {"formula": "IrSn", "space_group": "P6_3/mmc", "share_of_atoms": 0.222, "formation_energy_eV_per_atom": -0.253, "structure_is_from": "the Materials Project"}], "energy_above_that_mixture_meV_per_atom": 131}, "notes_on_the_results": {"notes": ["No lower state came from starting with parallel spins."]}, "run_times": {"relaxation_and_ground_state": ["The learned potential PET-MAD, first guess at the structure, which DFT may not use (3 atoms): 10 s on 4 vCPUs (AMD EPYC).", "r²SCAN single point, 4 runs (3 atoms): from 4 s (5×5×5 k-mesh, spin-polarised) to 7 s (8×8×8 k-mesh, spin-polarised, light settings) on 4 vCPUs, summing to 23 s.", "r²SCAN relaxation, 2 runs (3 atoms, 3 steps): 8 s (8×8×8 k-mesh) and 15 s (15×15×15 k-mesh) on 4 vCPUs.", "r²SCAN single point with band energies (3 atoms, 9×9×9 k-mesh, bands at 108 k-points): 8 s on 4 vCPUs (AMD EPYC).", "r²SCAN single point with density of states (3 atoms, 2,000 k-points): 14 s on 4 vCPUs (AMD EPYC).", "r²SCAN+SOC single point with density of states (3 atoms, 2,000 k-points): 11 s on 16 vCPUs (AMD EPYC).", "Together these used 8.1 vCPU-minutes."]}}